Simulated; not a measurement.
{"formula": "BaZnO2", "space_group": "Pna2_1", "property": "Pockels effect", "method": {"name": "r²SCAN perturbation theory for χ⁽²⁾, the Raman tensors, the Born charges and the vibrations at Γ, in a clamped cell at 0 K and at low optical frequency", "program": "The DFT code, with our own scripts for combining those by Veithen, Gonze and Ghosez's formula", "known_error": "In our tests on ten bulk crystals with gaps over 1.5 eV in r²SCAN, a main entry was typically 16% from the measured one and 0.6 to 1.3 times it, but three or four times off against films of AlN and GaN, and other entries were rougher."}, "notes": ["r is in Voigt's notation, with x, y and z along a, b and c. Symmetry gives the entries that aren't listed, and all change sign in the inverted crystal.", "Each largest value is over all polarisations of the light and directions of the field. The field's sense, which isn't given, is the one that makes r positive, and its parts' signs follow that.", "A field E changes the refractive index n by −n³rE/2.", "r²SCAN can make the gap of an oxide of Zn far too narrow and the electrons' response too large, as in our tests it made ZnO's d₃₃ three times what Zu et al. (arXiv:2304.14532) measured.", "The remaining notes are on the crystal's structure and ground state.", "The gap in r²SCAN is typically 20 to 30% too narrow, by our tests."], "caution": "The crystal's structure or ground state is in some doubt; see the notes after the results.", "structure": {"cell": {"a": 6.34, "b": 7.34, "c": 5.863}, "sites": [["Ba", "4a", 0.1419, 0.1114, 0], ["Zn", "4a", 0.0762, 0.633, 0.0057], ["O", "4a", 0.0027, 0.4168, 0.8245], ["O", "4a", 0.1166, 0.1587, 0.4446]], "relaxed_in": "r²SCAN", "starting_structure": "a calculated one from the Alexandria database"}, "values": {"largest_r_pm_per_V": 8.02, "largest_n3r_pm_per_V": 59.5, "largest_n3r_over_the_permittivity_along_the_field_pm_per_V": 4.29, "of_the_largest_r": {"light_polarised": "along c", "field": "along c", "electrons_part_pm_per_V": 1.83, "ions_part_pm_per_V": 6.18, "clamped_permittivity_along_the_field": 13.9, "vibrations_that_give_most": [{"frequency_cm-1": 219, "part_pm_per_V": 2.04, "kinetic_energy": "63% on O and 33% on Zn"}, {"frequency_cm-1": 131, "part_pm_per_V": 1.57, "kinetic_energy": "49% on Zn, 39% on Ba and 12% on O"}, {"frequency_cm-1": 58, "part_pm_per_V": 1.0, "kinetic_energy": "81% on Ba and 15% on O"}]}, "r_pm_per_V": {"r33": -8.02, "r23": 3.47, "r13": 3.42, "r51": 3.22, "r42": 2.47}, "electrons_parts_pm_per_V": {"r33": -1.83, "r23": 0.92, "r13": 1.28, "r51": 1.38, "r42": 0.92}, "ions_parts_pm_per_V": {"r33": -6.18, "r23": 2.55, "r13": 2.14, "r51": 1.84, "r42": 1.55}, "refractive_indices_for_light_polarised": {"along a": 2.026, "along b": 1.947, "along c": 1.95}}, "ground_state": {"method": "r²SCAN", "program": "dft", "energy_above_hull_meV_per_atom": 79, "magnetic_order": "none"}, "notes_on_the_results": {"notes": ["The electrons' response keeps r²SCAN's own gap, which is about 2.7 eV on its k-mesh, though a mesh can miss the band edges. The cell is clamped, as above its acoustic resonances, so the part that a piezoelectric strain adds is left out.", "The product n³r is largest for about the same light and field as r.", "The ratio of n³r to the clamped permittivity along the field is largest for about the same light and field as r.", "The remaining notes are on the crystal's structure and ground state.", "The crystal lies 79 meV per atom above another structure of this formula, a measured one (COD 1540010) in space group P3_121."]}, "run_times": {"this_property": ["r²SCAN DFPT Raman tensors and χ⁽²⁾ with their ground state (16 atoms, 48 k-points, further k-points of its own for the field's response): 3.6 min on 16 vCPUs (Intel Xeon).", "r²SCAN DFPT Γ-point phonons, permittivity and Born charges with their ground state (16 atoms, 72 k-points, further k-points of its own for the field's response): 82 s on 16 vCPUs (Intel Xeon).", "Together these used 80 vCPU-minutes."]}}